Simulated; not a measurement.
{"formula": "RbZn(HSeO3)2Br", "space_group": "P2/c", "property": "lattice thermal conductivity", "of": {"temperature_K": 600}, "method": {"name": "the phonons' Boltzmann equation with three-phonon, four-phonon and isotope scattering, and wave-like tunnelling between branches, on forces from r²SCAN", "program": "The DFT code, phono3py 4.13 and FourPhonon 1.3, with our own scripts for the force constants", "known_error": "In our tests near 300 K, some in PBEsol, crystals that were too anharmonic for this method or had imaginary modes came out at 0.3 to 4 times the measured value."}, "notes": ["The crystal is taken as perfectly ordered, and any mixing of its elements on one kind of site, as in a solid solution, would usually lower the conductivity, and greatly if their masses differ widely.", "Wavevectors q are in the reciprocal axes of the conventional cell.", "The remaining notes are on the crystal's structure and ground state.", "The gap in r²SCAN is typically 20 to 30% too narrow, by our tests."], "caution": "Some of these results are doubtful; see the notes after them.", "values": {"conductivity_W_per_m_K": null}, "structure": {"cell": {"a": 6.489, "b": 6.264, "c": 10.732, "beta": 103.35}, "sites": [["Rb", "2e", 0, 0.167, 0.25], ["Zn", "2f", 0.5, 0.5521, 0.25], ["H", "4g", 0.0667, 0.3421, 0.59], ["Se", "4g", 0.295, 0.3157, 0.9869], ["Br", "2f", 0.5, 0.9436, 0.25], ["O", "4g", 0.035, 0.2203, 0.9239], ["O", "4g", 0.2464, 0.4534, 0.1145], ["O", "4g", 0.3133, 0.4879, 0.3827]], "relaxed_in": "r²SCAN", "starting_structure": "a calculated one from the Materials Project"}, "ground_state": {"method": "r²SCAN", "program": "dft", "energy_above_hull_meV_per_atom": 0, "magnetic_order": "none"}, "notes_on_the_results": {"notes": ["The conductivity isn't settled, since the calculation gives its phonons a mean width of 15.8% of their frequencies, counting none as over 100%, which is too wide for the method, whose limit is 8%. That width may be the method's error, since the crystal has stiff bonds, with phonons up to 3187 cm⁻¹, and where such bonds swing, as in a molecular ion, this method can overstate four-phonon scattering. Without four-phonon scattering, whose calculated rates are unsure once they are so high, the mean width would be 6.0%. The fitted force constants give no imaginary phonon.", "The solution itself came to 1.05 W/(m K), as a mean over directions. That and the figures below may be far off, and count as no values. In our tests, crystals that were too anharmonic mostly came out at 0.4 to 0.9 times their measured conductivities, but CuI at 4 times. The force constants were fitted to the forces in 70 randomly displaced supercells, with Born charges found by perturbation theory with r²SCAN.", "By direction, the solution came to 1.19 W/(m K) along a, 0.98 along b and 0.99 along c.", "The heat capacity is 2.19 MJ/(m³ K). In displacements as large as classical thermal motion's, the cubic forces are 25% of the harmonic ones. The strongest bonds set that figure, which says little of a loosely held atom. Over all the modes, most of which carry little heat, the phonons' widths are on average 15.8% of their frequencies, and would be 6.0% without four-phonon scattering. Four-phonon collisions make 27% of the scattering of those that carry the heat.", "Half of the heat is carried by phonons below 34 cm⁻¹, and nine tenths below 161, in a spectrum that reaches 3187 and whose widest gap runs from 1231 to 3102. Half is carried by free paths of over 5.4 nm, in modes that hold 0.61% of the heat capacity. Half is carried by phonons that are faster than 1.7 km/s, and half by those that live longer than 3.0 ps. These medians follow whichever modes still carry the heat, so more scattering can raise them.", "By frequency, in steps of 25 cm⁻¹ from zero, the shares of the heat are 25, 47, 10, 3, 2, 2, 1, 1, 2 and 1%, with 5% above 250. By branch, counted from the lowest at each wavevector, the first 6 carry 17, 25, 27, 6, 4 and 1%, and the other 72 together 22%.", "These are the 8 modes with the largest shares of the heat on this mesh of 245 wavevectors, each with its number of equivalent wavevectors, its frequency, speed and lifetime, and their joint share: branch 3 at q = (0, 0, 1/5), ×2, 29 cm⁻¹, 4.2 km/s, 8.1 ps, 5.0%; branch 3 at q = (1/7, 0, 0), ×2, 26 cm⁻¹, 3.3 km/s, 10 ps, 4.7%; branch 2 at q = (0, 0, 1/5), ×2, 13 cm⁻¹, 2.1 km/s, 19 ps, 2.8%; branch 3 at q = (0, 1/7, 1/5), ×4, 36 cm⁻¹, 3.5 km/s, 3.2 ps, 2.8%; branch 2 at q = (1/7, 0, −1/5), ×2, 19 cm⁻¹, 2.2 km/s, 13 ps, 2.4%; branch 3 at q = (1/7, 1/7, −1/5), ×4, 38 cm⁻¹, 3.5 km/s, 2.6 ps, 2.1%; branch 3 at q = (1/7, 1/7, 0), ×4, 32 cm⁻¹, 2.8 km/s, 3.5 ps, 2.0%; branch 3 at q = (1/7, 0, −1/5), ×2, 33 cm⁻¹, 3.8 km/s, 3.2 ps, 1.8%. The modes nearest Γ also stand for the longer waves that the mesh misses, so their shares, and those of the lowest frequencies, depend on the mesh. The four-phonon rates are sampled at random, so the lifetime and share of a mode that is scattered mostly that way can be far off.", "It would be 16% higher without four-phonon scattering, the same with one isotope of each element, and the same by relaxation times. Tunnelling between modes gives 66% of it, or 0.69 W/(m K), which is left out of the shares of the heat above. Our own correction for the longest sound waves, which phono3py's mesh samples poorly, gives 6% of the conductivity. In grains of 100 nm, whose walls scatter every phonon, it is 1.01 W/(m K), or 96% as much. That includes 0.69 W/(m K) of tunnelling, which was calculated again with the walls' scattering added to the modes' widths. Of the heat in those grains, tunnelling aside, half is carried below 36 cm⁻¹ and nine tenths below 187, and the lowest three branches carry 65%. With tunnelling, the conductivity within such a grain is 1.14 W/(m K) along a, 0.96 along b and 0.94 along c. Tunnelling isn't calculated again for the mean values without four-phonon scattering and with one isotope of each element, but is held at 0.69 W/(m K).", "By the fitted force constants, the lowest optical mode at Γ is 51 cm⁻¹, moving the atoms mostly along a, with 54% of its kinetic energy on Br and 33% on Rb; and the lowest mode of the waves that double the cell, at q = (0, 0, 1/2), is 30 cm⁻¹, with 29% of its kinetic energy on Se, 19% on Br, 19% on O, 18% on Rb and 15% on Zn. Under 40 cm⁻¹ the fit can be off by tens of cm⁻¹, and can hide a weak instability. A mode can be low because its atoms are heavy, so these shares needn't show which atom is held most loosely.", "At 600 K its phonons are strongly damped. Heat then also shifts their frequencies, which is left out, and can change the value by a third or more. The widths and the four-phonon share may be too high, and the conductivity too low, since the crystal has stiff bonds, with phonons up to 3187 cm⁻¹, and where such bonds swing, as in a molecular ion, this method can overstate four-phonon scattering. Hydrogen's zero-point motion is large, and its effect on the force constants is left out. In our test, r²SCAN gave LiH 1.5 times its measured conductivity, and NaH 3 times a pressed pellet's.", "A separate calculation of its harmonic spectrum, by frozen waves, found no imaginary mode at its own wavevectors."]}, "run_times": {"this_property": ["Drawing of randomly displaced supercells: 2 s on 4 vCPUs (AMD EPYC).", "r²SCAN single point, 72 runs: from 9 s (130 atoms, 1 k-point) to 37 s (130 atoms, 6 k-points) on 16 vCPUs (AMD EPYC), summing to 19 min.", "r²SCAN single point, 2 runs (78 atoms, 2 k-points): 19 s each on 4 vCPUs (AMD EPYC).", "r²SCAN DFPT permittivity and Born charges with their ground state (26 atoms, 24 k-points, further k-points of its own for the field's response): 17 s on 16 vCPUs (AMD EPYC).", "phono3py and FourPhonon, phonon Boltzmann transport with three-phonon scattering and randomly sampled four-phonon processes, after a fit of force constants to given forces (26 atoms, 245 three-phonon q-points): 7.3 min on 16 vCPUs (Intel Xeon).", "Together these used 7.1 vCPU-hours."]}}